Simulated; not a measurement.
{"formula": "PbBi2F8", "space_group": "C2/m", "property": "band gap", "method": {"name": "HSE06, without phonons or spin–orbit coupling, but for the values that name the coupling", "program": "dft", "known_error": "In our tests on ten halides of Tl or Pb, HSE06 without spin–orbit coupling missed the measured gap by 0.3 eV on average, either way."}, "notes": ["HSE06's band edges were sought on its k-mesh, at points where the ground state's bands lie at or near their edges, and where its own levels pointed to a narrower gap. So a place that symmetry doesn't fix is usually taken from those bands, and is only rough.", "The change that spin–orbit coupling makes to the gap is from HSE06 made self-consistent with it.", "In our tests on five halides of Tl or Pb, HSE06's gap with the coupling was 0.4 to 1.0 eV narrower than the measured one.", "Coordinates of k are in the reciprocal axes of the conventional cell."], "structure": {"cell": {"a": 7.137, "b": 10.592, "c": 4.339, "beta": 102.54}, "sites": [["Pb", "2a", 0, 0, 0], ["Bi", "4h", 0, 0.3208, 0.5], ["F", "4g", 0, 0.2424, 0], ["F", "4i", 0.3677, 0, 0.1921], ["F", "8j", 0.1862, 0.1357, 0.5754]], "relaxed_in": "r²SCAN", "starting_structure": "a calculated one from the Alexandria database"}, "values": {"band_gap_eV": 5.74, "gap_type": "indirect", "valence_top_at": "near k = (0.36, 0, 0.45)", "conduction_bottom_at": "zone-boundary point k = (0.5, 0.5, −0.5)", "least_direct_gap_eV": 5.8, "least_direct_gap_at": "near k = (0.47, 0, −0.49)", "band_gap_with_spin_orbit_eV": 4.89, "least_direct_gap_with_spin_orbit_eV": 4.99}, "ground_state": {"method": "r²SCAN", "program": "dft", "energy_above_hull_meV_per_atom": 33, "band_gap_eV": 4.88, "band_gap_with_spin_orbit_eV": 4.04, "magnetic_order": "none"}, "run_times": {"this_property": ["HSE06 single point with band energies, 2 runs (11 atoms): 15 s (36 k-points, bands at 6 k-points) and 16 s (24 k-points, bands at 2 k-points) on 16 vCPUs (Intel Xeon).", "HSE06+SOC single point with band energies (11 atoms, 24 k-points, bands at 2 k-points): 50 s on 16 vCPUs (Intel Xeon).", "Together these used 22 vCPU-minutes."]}}